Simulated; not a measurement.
{"material": "amorphous HfO₂", "defect": "Os in place of Hf", "method": "These results are calculated by density functional theory, in the hybrid HSE06 unless a key names another functional. The film is modelled by 6 periodic cells, with no surface, which were chosen from 12 for a low energy and a wide gap. First the learned potential PET-MAD-S 1.6 quenched them from the melt at about 70 K/ps, with springs to keep hot anions from pairing. r²SCAN then aged each by keeping whichever of over 100 local disturbances lowered it, and r²SCAN+rVV10 relaxed it to zero stress. Plain r²SCAN then relaxed its atoms once more. Each site is a random Hf atom of a cell. The film only relaxes about the defect, and isn't melted or annealed with it, so an impurity that was there during growth may be bonded otherwise. Our plane-wave PAW DFT code relaxed each charge at fixed volume and spin, first in r²SCAN (500 eV) from distorted starts and from the neighbouring charges' structures, and then in HSE06 (450 eV) from the best of those, at Γ. Spin–orbit coupling and zero-point motion are left out. Charged cells have Kumagai and Oba's correction, and vertical levels that of Gake et al., both in our own code, with the film's dielectric constants from perturbation theory in r²SCAN, at Γ in one to three of its cells.", "known_error": "In our tests, mostly on vacancies, H and main-group guests in oxides and nitrides, a site's thermodynamic level in HSE06 moved by 0.05 eV in VASP at the same structures (root mean square), by 0.2 in a cell four times as large, and by 0.2 with 60% more starts, which moved a mean of six sites by 0.1. Most hardly moved, and a few by 1 eV or more. Those starts moved HSE06's vertical levels by 0.4 eV, and formation energies in both HSE06 and r²SCAN by 0.2, apart from two sites in Si₃N₄. Where we compared them, HSE06's gaps of such cells lay from about 1.5 eV under measured ones (SiO₂ and AlN) to about 1 over (Nb₂O₅), so whether a level near an edge is in a real film's gap isn't settled.", "check_against_measurements": "In HSE06, eleven vertical levels in amorphous oxides were 0.9 eV from measured absorption, photoemission and detrapping energies (root mean square), which misses our bar of 0.6, though an absorption also has the attraction that these leave out. The error in a change was 1.2 eV, against 2.1 for predicting none. HSE06's thermodynamic levels in two silicate glasses failed against redox potentials in melts: under 80% of pairs were in order, and changes were worse than predicting none. A melt compensates each charge and these cells don't, and the errors follow the defect's charge, by about 1 eV for each unit.", "definitions": "A level is the Fermi level at which two relaxed charges are equal in energy, whatever barrier lies between them. A vertical level keeps the atoms of its first charge, and has no attraction between electron and hole. Each method's edges are its own highest filled and lowest empty levels of the same cell with nothing added. They can be tail states, and they and the film's own traps can lie on the miscoordinated atoms that a fast quench leaves. U is the level at which a charge gains an electron less that at which it loses one. It is given only at sites where every carrier is on or beside the defect, and the spin on the Os changes in both steps with no bond between anions made or broken, so its mean needn't be the difference of the mean levels. A carrier counts as spread if under about half of it lies in a sphere of 15 atoms' volume. So small a cell can't hold a shallow, hydrogen-like state. A state with no unpaired electron is spin-restricted. Each method has its own state of each charge, which is the lowest that it found, except that one with a spread carrier has to be 0.7 eV lower to count, and one with a carrier trapped elsewhere 0.5 eV. Charges that weren't tried can be lower, as the film itself can trap further carriers. A bond is any contact within 0.45 Å of the covalent radii's sum that no third atom bridges at over 80°. Formation energies have the Fermi level at the method's own valence edge, and exchange atoms with hcp Os and hcp Hf. They leave out what the glass itself gained, where undoing the defect shows a gain. If the Os held all the change, its formal valence would be the charge plus 4. An atom's spin or share is that in its Voronoi cell.", "charges_tried": ["+2", "+1", "0", "−1", "−2"], "site": "1 of 6", "place_angstrom": [9.15, 10.54, 5.29], "bonds_of_the_Hf_that_was_there_in_r2scan": "O at 1.93, O at 2.08, O at 2.08, O at 2.10, O at 2.12, O at 2.20 Å", "the_host_cells_atoms_by_number_of_bonds_in_r2scan": {"Hf": {"6": 14, "7": 14, "8": 8}, "O": {"2": 1, "3": 41, "4": 29, "5": 1}}, "structure_before_relaxing_made_from_the_r2scan_host": {"lattice_angstrom": [[10.566, 0.143, -0.157], [0.142, 10.863, -0.103], [-0.16, -0.101, 11.085]], "positions_angstrom": {"Hf1": [2.83, 9.88, 4.2], "Hf2": [1.1, 7.46, 5.82], "Hf3": [1.39, 3.92, 6.67], "Hf4": [3.85, 0.9, 6.82], "Hf5": [7.63, 8.93, 0.02], "Hf6": [0.51, 0.97, 2.54], "Hf7": [5.43, 5.91, 0.82], "Hf8": [6.88, 2.79, 9.57], "Hf9": [0.2, 3.37, 9.79], "Hf10": [7.76, 5.95, 9.0], "Hf11": [4.7, 8.28, 9.58], "Hf12": [6.27, 1.46, 5.02], "Hf13": [2.4, 4.17, 1.29], "Hf14": [4.3, 10.54, 1.34], "Hf15": [9.91, 8.02, 3.05], "Hf16": [3.37, 2.3, 9.87], "Hf17": [4.66, 7.24, 6.59], "Hf18": [7.89, 0.35, 2.36], "Hf19": [9.37, 0.56, 10.02], "Hf20": [6.86, 10.21, 8.13], "Hf21": [10.09, 8.23, 8.78], "Hf22": [8.76, 3.55, 6.16], "Hf23": [6.33, 8.5, 3.11], "Hf24": [0.06, 4.59, 3.46], "Hf25": [2.98, 2.38, 4.25], "Hf26": [1.3, 10.69, 7.79], "Hf27": [5.25, 2.62, 1.64], "Hf28": [8.43, 3.65, 1.19], "Hf29": [0.07, 6.25, 0.44], "Hf30": [7.87, 7.48, 5.91], "Hf31": [2.57, 5.91, 9.0], "Hf32": [5.49, 4.24, 6.86], "Hf33": [1.37, 9.25, 11.39], "Hf34": [6.95, 5.21, 3.91], "Hf35": [3.57, 5.76, 3.68], "O36": [3.37, 9.23, 10.92], "O37": [9.57, 8.49, 5.09], "O38": [4.22, 0.54, 4.81], "O39": [8.63, 4.25, 3.15], "O40": [2.27, 2.12, 6.36], "O41": [9.65, 5.28, 9.69], "O42": [1.65, 5.54, 2.61], "O43": [7.63, 1.1, 8.89], "O44": [7.4, 4.0, 7.93], "O45": [3.64, 5.94, 1.58], "O46": [0.39, 12.24, 8.94], "O47": [6.81, 3.52, 5.24], "O48": [5.11, 5.43, 5.17], "O49": [10.19, 3.73, 7.6], "O50": [8.99, 2.66, 10.37], "O51": [10.46, 3.65, 5.08], "O52": [4.62, 2.68, 5.79], "O53": [3.1, 7.26, 5.18], "O54": [4.35, 1.15, 11.2], "O55": [5.33, 8.9, 7.7], "O56": [0.48, 11.11, 0.58], "O57": [2.15, -0.59, 2.12], "O58": [1.9, 2.61, -0.04], "O59": [2.14, 3.74, 8.69], "O60": [1.23, 8.68, 4.12], "O61": [7.28, 10.46, 4.15], "O62": [7.04, 4.73, 10.56], "O63": [3.84, 1.41, 2.5], "O64": [6.16, 7.8, 1.01], "O65": [2.97, 0.69, 8.67], "O66": [1.38, 2.88, 2.81], "O67": [6.01, 9.84, 10.01], "O68": [10.43, 4.32, 0.96], "O69": [8.49, 10.78, 0.35], "O70": [8.93, 7.05, 7.67], "O71": [0.64, 8.7, 7.35], "O72": [0.51, 8.13, 1.46], "O73": [8.61, 9.6, 9.19], "O74": [5.5, 6.5, 3.01], "O75": [8.98, 7.48, 10.52], "O76": [10.68, 6.4, 4.44], "O77": [6.57, 1.85, 3.04], "O78": [4.28, 3.85, 0.23], "O79": [2.4, 4.37, 4.91], "O80": [1.57, 5.08, 10.73], "O81": [3.95, 5.31, 7.51], "O82": [3.97, 3.81, 2.96], "O83": [7.83, 7.12, 3.82], "O84": [8.25, 5.44, 5.61], "O85": [5.99, 8.08, 5.23], "O86": [9.84, 10.76, 3.3], "O87": [0.06, 11.17, 6.43], "O88": [6.11, -0.6, 1.78], "O89": [9.62, 6.34, 2.04], "O90": [6.39, 6.3, 7.3], "O91": [4.21, 6.37, 10.19], "O92": [3.28, 7.69, 8.19], "O93": [6.61, 7.43, 9.67], "O94": [6.91, 2.36, 0.45], "O95": [5.85, 0.65, 6.95], "O96": [9.22, 1.97, 2.02], "O97": [1.09, 7.4, 10.07], "O98": [8.2, 1.56, 5.74], "O99": [6.47, 4.42, 1.95], "O100": [8.0, 9.49, 6.66], "O101": [0.52, 9.84, 9.56], "O102": [8.29, 8.94, 2.13], "O103": [1.32, 5.94, 7.26], "O104": [1.69, 0.76, 4.18], "O105": [2.78, 10.13, 6.31], "O106": [4.37, 9.18, 3.05], "O107": [5.03, 2.86, 8.65], "Os108": [9.15, 10.54, 5.29]}}, "gap_in_hse06_ev": 5.63, "gap_in_r2scan_ev": 4.49, "levels": [{"charges": "+2/+1", "above_valence_edge_in_hse06_ev": 1.49, "below_conduction_edge_in_hse06_ev": 4.15, "above_valence_edge_in_r2scan_ev": 0.97}, {"charges": "+1/0", "above_valence_edge_in_hse06_ev": 2.78, "below_conduction_edge_in_hse06_ev": 2.86, "above_valence_edge_in_r2scan_ev": 2.15}, {"charges": "0/−1", "above_valence_edge_in_hse06_ev": 3.75, "below_conduction_edge_in_hse06_ev": 1.88, "above_valence_edge_in_r2scan_ev": 3.01}, {"charges": "−1/−2", "above_valence_edge_in_hse06_ev": 4.06, "below_conduction_edge_in_hse06_ev": 1.57, "above_valence_edge_in_r2scan_ev": 3.22}], "vertical_levels": [{"from_charge": "+2", "to_charge": "+1", "above_valence_edge_in_hse06_ev": 2.48, "below_conduction_edge_in_hse06_ev": 3.15}, {"from_charge": "+1", "to_charge": "+2", "above_valence_edge_in_hse06_ev": 0.55, "below_conduction_edge_in_hse06_ev": 5.08}, {"from_charge": "+1", "to_charge": "0", "above_valence_edge_in_hse06_ev": 3.68, "below_conduction_edge_in_hse06_ev": 1.96}, {"from_charge": "0", "to_charge": "+1", "above_valence_edge_in_hse06_ev": 1.89, "below_conduction_edge_in_hse06_ev": 3.74}, {"from_charge": "0", "to_charge": "−1", "above_valence_edge_in_hse06_ev": 4.7, "below_conduction_edge_in_hse06_ev": 0.93}, {"from_charge": "−1", "to_charge": "0", "above_valence_edge_in_hse06_ev": 2.78, "below_conduction_edge_in_hse06_ev": 2.86}, {"from_charge": "−1", "to_charge": "−2", "above_valence_edge_in_hse06_ev": 5.26, "below_conduction_edge_in_hse06_ev": 0.38}, {"from_charge": "−2", "to_charge": "−1", "above_valence_edge_in_hse06_ev": 2.99, "below_conduction_edge_in_hse06_ev": 2.65}], "u_by_charge_in_hse06_ev": {"+1": 1.29, "0": 0.98, "−1": 0.31}, "states_in_hse06": [{"charge": "+2", "unpaired_electrons": 2, "carriers": "on or beside the defect", "lowest_of_the_charges_tried_at_fermi_levels": "below 1.49 eV", "formation_energy_in_r2scan_ev": 5.85, "correction_included_in_hse06_ev": 0.2, "bonds_of_the_added_Os": "O at 1.76, O at 1.83, O at 1.93, O at 1.96, O at 1.99, O at 2.00 Å", "atoms_with_most_spin": [{"atom": "Os108", "spin": 1.26}, {"atom": "O87", "spin": 0.18, "from_the_added_atom_angstrom": 1.8, "bonds": "Os at 1.76, Hf at 2.08 Å"}, {"atom": "O98", "spin": 0.14, "from_the_added_atom_angstrom": 2.0, "bonds": "Os at 1.96, Hf at 2.13, Hf at 2.17 Å"}, {"atom": "O37", "spin": 0.1, "from_the_added_atom_angstrom": 1.9, "bonds": "Os at 1.93, Hf at 2.13, Hf at 2.17, Hf at 2.65 Å"}], "other_minima": [{"uncorrected_energy_over_this_in_hse06_ev": 0.2, "unpaired_electrons": 0}], "unpaired_electrons_tried_in_either_method": [0, 2], "starts": {"HSE06": 2, "r²SCAN": 9}, "largest_force_ev_per_angstrom": 0.01, "relaxed_positions_of_atoms_that_moved_over_0.15_angstrom": {"O37": [9.42, 8.65, 5.01], "O46": [0.31, 12.22, 8.78], "O86": [9.76, 10.86, 3.44], "O87": [-0.05, 10.9, 6.19], "O100": [8.06, 9.7, 6.58]}}, {"charge": "+1", "unpaired_electrons": 3, "carriers": "on or beside the defect", "lowest_of_the_charges_tried_at_fermi_levels": "above 1.49 eV and below 2.78 eV", "formation_energy_in_r2scan_ev": 6.82, "correction_included_in_hse06_ev": 0.01, "bonds_of_the_added_Os": "O at 1.84, O at 1.94, O at 1.96, O at 1.96, O at 2.01, O at 2.03 Å", "atoms_with_most_spin": [{"atom": "Os108", "spin": 1.97}, {"atom": "O87", "spin": 0.31, "from_the_added_atom_angstrom": 1.8, "bonds": "Os at 1.84, Hf at 1.96 Å"}, {"atom": "O100", "spin": 0.14, "from_the_added_atom_angstrom": 1.9, "bonds": "Os at 1.94, Hf at 2.02, Hf at 2.28 Å"}, {"atom": "O98", "spin": 0.14, "from_the_added_atom_angstrom": 2.0, "bonds": "Os at 1.96, Hf at 2.10, Hf at 2.18 Å"}], "other_minima": [{"uncorrected_energy_over_this_in_hse06_ev": 0.42, "unpaired_electrons": 1}], "unpaired_electrons_tried_in_either_method": [1, 3], "starts": {"HSE06": 2, "r²SCAN": 8}, "largest_force_ev_per_angstrom": 0.04, "relaxed_positions_of_atoms_that_moved_over_0.15_angstrom": {"O37": [9.48, 8.63, 5.03], "O86": [9.8, 10.87, 3.41], "O87": [-0.06, 10.93, 6.31], "Os108": [9.02, 10.53, 5.23]}}, {"charge": "0", "unpaired_electrons": 2, "carriers": "on or beside the defect", "lowest_of_the_charges_tried_at_fermi_levels": "above 2.78 eV and below 3.75 eV", "formation_energy_in_r2scan_ev": 8.97, "bonds_of_the_added_Os": "O at 1.85, O at 2.00, O at 2.00, O at 2.06, O at 2.06, O at 2.12 Å", "atoms_with_most_spin": [{"atom": "Os108", "spin": 1.39}, {"atom": "O87", "spin": 0.26, "from_the_added_atom_angstrom": 1.8, "bonds": "Os at 1.85, Hf at 1.93 Å"}], "other_minima": [{"uncorrected_energy_over_this_in_hse06_ev": 0.95, "unpaired_electrons": 4}], "unpaired_electrons_tried_in_either_method": [0, 2, 4], "starts": {"HSE06": 2, "r²SCAN": 13}, "largest_force_ev_per_angstrom": 0.038, "relaxed_positions_of_atoms_that_moved_over_0.15_angstrom": {"O87": [-0.08, 10.93, 6.37]}}, {"charge": "−1", "unpaired_electrons": 1, "carriers": "on or beside the defect", "lowest_of_the_charges_tried_at_fermi_levels": "above 3.75 eV and below 4.06 eV", "formation_energy_in_r2scan_ev": 11.98, "correction_included_in_hse06_ev": 0.18, "bonds_of_the_added_Os": "O at 1.92, O at 2.00, O at 2.09, O at 2.10, O at 2.14, O at 2.16 Å", "atoms_with_most_spin": [{"atom": "Os108", "spin": 0.75}], "other_minima": [{"uncorrected_energy_over_this_in_hse06_ev": 0.57, "unpaired_electrons": 3}], "unpaired_electrons_tried_in_either_method": [1, 3, 5], "starts": {"HSE06": 2, "r²SCAN": 14}, "largest_force_ev_per_angstrom": 0.014, "relaxed_positions_of_atoms_that_moved_over_0.15_angstrom": {"O61": [7.16, 10.35, 4.08], "O87": [-0.05, 10.88, 6.36], "Os108": [8.97, 10.45, 5.21]}}, {"charge": "−2", "unpaired_electrons": 0, "carriers": "on or beside the defect", "lowest_of_the_charges_tried_at_fermi_levels": "above 4.06 eV", "formation_energy_in_r2scan_ev": 15.2, "correction_included_in_hse06_ev": 0.46, "bonds_of_the_added_Os": "O at 1.97, O at 2.05, O at 2.13, O at 2.16, O at 2.17, O at 2.23 Å", "other_minima": [{"uncorrected_energy_over_this_in_hse06_ev": 0.31, "unpaired_electrons": 0}], "unpaired_electrons_tried_in_either_method": [0, 2, 4], "starts": {"HSE06": 2, "r²SCAN": 14}, "largest_force_ev_per_angstrom": 0.034, "relaxed_positions_of_atoms_that_moved_over_0.15_angstrom": {"Hf3": [1.32, 4.07, 6.55], "Hf15": [9.93, 8.45, 3.11], "Hf22": [8.78, 3.42, 6.04], "Hf26": [1.17, 10.68, 7.65], "Hf29": [0.05, 6.35, 0.56], "O37": [9.74, 8.24, 5.18], "O46": [0.28, 12.28, 8.82], "O51": [10.46, 3.44, 4.98], "O61": [7.02, 10.34, 4.05], "O68": [10.3, 4.49, 1.07], "O71": [0.78, 8.59, 7.5], "O72": [0.46, 8.3, 1.42], "O76": [11.01, 5.9, 4.99], "O79": [2.59, 4.31, 4.94], "O86": [9.96, 10.67, 3.12], "O87": [-0.1, 10.71, 6.32], "O89": [9.91, 6.57, 2.38], "O98": [8.24, 1.42, 5.49], "O103": [1.38, 5.98, 7.44], "Os108": [8.95, 10.25, 5.05]}}]}